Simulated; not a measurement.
{"formula": "SrMoON2", "space_group": "P1", "property": "relaxed structure and formation energy", "method": {"name": "r²SCAN", "program": "dft", "known_error": "On compounds other than oxides and halides in our tests, it missed measured formation enthalpies by 0.06 eV per atom and volumes by 1.6% on average. Its competing phases and elements may have used any of our builds. Put on one zero, their energies agreed within 0.13 meV per atom in nine of ten, but about one magnetic run in fifty ended in another state."}, "notes": ["A learned potential took the relaxation's first steps, and DFT finished it. No distortion of lower symmetry was looked for, except any that an order of spins or orbitals brings, so the crystal may be unstable against one.", "The hull is built from a list of measured and predicted phases of these elements, in the same method. Most of those were relaxed by a learned potential and then loosely by DFT, which in a few left the potential's cell as it was.", "In our tests the cohesive energies of 22 transition metals missed by 0.4 eV per atom on average, and a compound carries its elements' errors in proportion.", "A label such as Sr1 counts that element's sites, in the structure's order.", "The formation energy is relative to fcc Sr (ferromagnetic in r²SCAN, unlike the real metal; the moments lower that metal by about 8 meV per Sr atom), bcc Mo, O₂ molecules and N₂ molecules.", "Our list of phases has no other structure of this formula, so none was compared.", "The gap in r²SCAN is typically 20 to 30% too narrow, by our tests."], "values": {"formation_energy_eV_per_atom": -1.479, "energy_above_hull_meV_per_atom": 0, "cohesive_energy_eV_per_atom": 5.45, "band_gap_eV": 1.12, "gap_is_direct": true, "least_direct_gap_eV": 1.12, "density_g_per_cm3": 5.78, "volume_Å3_per_atom": 13.07, "magnetic_order": "none", "dimensions_of_bonding": 3, "is_polar": true, "nearest_neighbours_Å": {"Mo–N": 1.74, "Mo–O": 1.91, "Sr–O": 2.5}, "neighbours": {"Sr1": "5 O at 2.53 to 3.05 Å and 7 N at 2.67 to 3.06 Å [SrO₅N₇ cuboctahedron]", "Sr2": "5 O at 2.52 to 3.23 Å and 7 N at 2.77 to 3.08 Å [SrO₅N₇ cuboctahedron]", "Sr3": "2 O at 2.50 and 2.54 Å and 9 N at 2.70 to 3.30 Å", "Sr4": "3 O (1 at 2.54, 1 at 3.20 and 1 at 3.27 Å) and 9 N at 2.60 to 3.03 Å [SrO₃N₉ cuboctahedron]", "Mo1": "5 N (2 at 1.75 to 1.81, 2 at 2.07 to 2.08 and 1 at 2.48 Å, the nearest two 102° apart) and 1 O at 2.21 Å [MoN₅O octahedron, uneven bonds, angles 75 to 102°]", "Mo2": "4 N (2 at 1.74 to 1.84 and 2 at 2.08 to 2.30 Å) and 2 O at 1.97 and 2.40 Å [MoN₄O₂ octahedron, uneven bonds, angles 79 to 103°]", "Mo3": "3 N (1 at 1.78, 1 at 1.81 and 1 at 2.17 Å) and 3 O (1 at 1.91 and 2 at 2.27 Å) [MoN₃O₃ octahedron, uneven bonds, angles 79 to 101°]", "Mo4": "4 N (2 at 1.79 to 1.85, 1 at 2.08 and 1 at 2.47 Å) and 2 O at 1.95 and 2.04 Å [MoN₄O₂ octahedron, uneven bonds, angles 78 to 102°]", "O1": "2 Mo at 2.04 and 2.27 Å (161° apart) and 4 Sr at 2.50 to 3.04 Å", "O2": "2 Mo at 1.97 and 2.21 Å (144° apart) and 3 Sr (1 at 2.53, 1 at 2.54 and 1 at 3.27 Å)", "O3": "2 Mo at 1.91 and 2.40 Å and 4 Sr at 2.52 to 3.20 Å", "O4": "2 Mo at 1.95 and 2.27 Å (156° apart) and 4 Sr (2 at 2.54, 1 at 3.05 and 1 at 3.23 Å)", "N1, N2 and N7": "2 Mo (1 at 1.74 to 1.78 and 1 at 2.30 to 2.48 Å) and 4 Sr at 2.60 to 3.05 Å", "N3, N4, N5 and N8": "2 Mo (1 at 1.79 to 1.85 and 1 at 2.07 to 2.17 Å) (163 to 178° apart) and 4 Sr at 2.69 to 3.08 Å", "N6": "2 Mo at 1.84 and 2.08 Å (156° apart) and 4 Sr (2 at 2.67 to 2.68 and 2 at 3.03 to 3.30 Å)"}, "shortest_distances_of_other_pairs_Å": {"Sr–Mo": 3.37, "Mo–Mo": 3.84, "Sr–Sr": 3.92}, "lowest_mixture_of_other_formulas": [{"formula": "SrMoO2N", "space_group": "Pmma", "share_of_atoms": 0.5, "formation_energy_eV_per_atom": -2.136, "structure_is_from": "our own calculations"}, {"formula": "Sr2Mo2N5", "space_group": "Pmm2", "share_of_atoms": 0.45, "formation_energy_eV_per_atom": -0.892, "structure_is_by_analogy": true}, {"formula": "N2", "space_group": "Pa-3", "share_of_atoms": 0.05, "formation_energy_eV_per_atom": -0.016, "structure_is_from": "the Materials Project"}], "energy_above_that_mixture_meV_per_atom": -9}, "structure": {"cell": {"a": 5.609, "b": 5.685, "c": 9.839, "alpha": 75.33, "beta": 74, "gamma": 61.17}, "sites": [["Sr", "1a", 0, 0, 0], ["Sr", "1a", 0.228, 0.2841, 0.2435], ["Sr", "1a", 0.4872, 0.5437, 0.4799], ["Sr", "1a", 0.7428, 0.7708, 0.7432], ["Mo", "1a", 0.1072, 0.1617, 0.6083], ["Mo", "1a", 0.3952, 0.3865, 0.8533], ["Mo", "1a", 0.6302, 0.6259, 0.103], ["Mo", "1a", 0.8351, 0.9329, 0.367], ["O", "1a", 0.2409, 0.7508, 0.2723], ["O", "1a", 0.2714, 0.1744, 0.7846], ["O", "1a", 0.4901, 0.0067, 0.0406], ["O", "1a", 0.775, 0.7118, 0.2703], ["N", "1a", 0.0112, 0.4991, 0.5287], ["N", "1a", 0.2674, 0.6978, 0.7444], ["N", "1a", 0.468, 0.5324, 0.0038], ["N", "1a", 0.5165, 1.0069, 0.5044], ["N", "1a", 0.7382, 0.2445, 0.2459], ["N", "1a", 0.7605, 0.2203, 0.7693], ["N", "1a", 0.9718, 0.5125, 0.0023], ["N", "1a", 0.9976, 0.0334, 0.498]], "relaxed_in": "r²SCAN", "before_relaxation": {"source": "a calculated one from the Open Quantum Materials Database", "space_group": "P1", "cell": {"a": 5.631, "b": 5.679, "c": 9.847, "alpha": 74.69, "beta": 73.9, "gamma": 60.99}, "sites": [["Sr", "1a", 0, 0, 0], ["Sr", "1a", 0.2371, 0.2698, 0.2433], ["Sr", "1a", 0.4932, 0.541, 0.4806], ["Sr", "1a", 0.7456, 0.7714, 0.7434], ["Mo", "1a", 0.1082, 0.1627, 0.6096], ["Mo", "1a", 0.3931, 0.3913, 0.8547], ["Mo", "1a", 0.6359, 0.6222, 0.104], ["Mo", "1a", 0.8397, 0.9284, 0.3693], ["O", "1a", 0.2511, 0.7716, 0.2715], ["O", "1a", 0.278, 0.1715, 0.7838], ["O", "1a", 0.5085, 0.01, 0.038], ["O", "1a", 0.7966, 0.7004, 0.2686], ["N", "1a", 0.0212, 0.5062, 0.5255], ["N", "1a", 0.2589, 0.7093, 0.7433], ["N", "1a", 0.466, 0.5397, 0.0025], ["N", "1a", 0.5158, 0.9997, 0.5043], ["N", "1a", 0.7315, 0.2496, 0.2457], ["N", "1a", 0.7618, 0.2308, 0.7674], ["N", "1a", 0.9808, 0.5033, 0.0002], ["N", "1a", 0.9889, 0.0424, 0.4985]]}}, "notes_on_the_results": {"notes": ["Through its 2 to 5 O and 7 to 9 N, each Sr shares faces with 6 Sr and 6 to 8 Mo, edges with 0 to 2 Mo, and corners with 11 to 12 Sr. Through its 1 to 3 O and 3 to 5 N, each Mo shares faces with 7 to 8 Sr, an edge with 0 to 1 Sr, and corners with 6 Mo (Mo–N/O–Mo 144 to 178°).", "No moments survive from a start with parallel spins.", "The band gap is direct, at Γ. The conduction bands are as low at a point near k = (0, 0.1, −0.07), to within 0.01 eV. Here k is in the reciprocal axes of the conventional cell."]}, "run_times": {"relaxation_and_ground_state": ["The learned potential PET-MAD, first guess at the structure, which DFT may not use (20 atoms): 21 s on 4 vCPUs (AMD EPYC).", "r²SCAN single point, 2 runs (20 atoms): 16 s (32 k-points, spin-polarised) and 25 s (168 k-points) on 16 vCPUs (AMD EPYC).", "r²SCAN relaxation (20 atoms, 32 k-points, 10 steps): 29 s on 16 vCPUs (AMD EPYC).", "r²SCAN single point with band energies, 2 runs (20 atoms, 32 k-points): 11 s (bands at 22 k-points) and 22 s (bands at 144 k-points) on 16 vCPUs (AMD EPYC).", "Together these used 29 vCPU-minutes."]}}